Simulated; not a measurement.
{"formula": "Sc3Rh4Si4", "space_group": "Immm", "property": "plasma frequency and Fermi velocity", "method": {"name": "r²SCAN", "program": "The DFT code and BoltzTraP2 26.3.1", "known_error": "In our tests on 28 metals, its plasma frequencies missed the measured ones by 13% in the median and were mostly too high, most of all in the magnets Fe and FeSn, at 1.7 and 2.6 times the measured."}, "notes": ["BoltzTraP2 interpolated the bands from 1483 irreducible k-points. The sums over the Fermi surface are at 300 K, without spin–orbit coupling. The plasma frequency is Drude's, unscreened. All electrons are taken to have one mean free path λ, which isn't calculated. Correlations that make electrons heavier are left out."], "values": {"plasma_frequency_eV": 3.28, "rms_fermi_velocity_1e5_m_per_s": 3.85, "resistivity_times_mean_free_path_1e-16_ohm_m2": 18.8, "lowest_plasma_frequency_eV": 2.71, "highest_plasma_frequency_eV": 4.14, "resistivity_times_mean_free_path_along_best_axis_1e-16_ohm_m2": 11.8, "resistivity_times_mean_free_path_along_worst_axis_1e-16_ohm_m2": 28.6}, "structure": {"cell": {"a": 3.835, "b": 6.88, "c": 12.95}, "sites": [["Sc", "2a", 0, 0, 0], ["Sc", "4j", 0.5, 0, 0.3752], ["Rh", "8l", 0, 0.3006, 0.3287], ["Si", "4h", 0, 0.1803, 0.5], ["Si", "4i", 0, 0, 0.2202]], "relaxed_in": "r²SCAN", "starting_structure": "a calculated one from the Open Quantum Materials Database"}, "ground_state": {"method": "r²SCAN", "program": "dft", "energy_above_hull_meV_per_atom": 49, "magnetic_order": "none"}, "notes_on_the_results": {"notes": ["The plasma frequency is 4.14 eV along a, 2.80 along b and 2.71 along c, with a root mean square of 3.28. On their own k-mesh, these sums have 0.43 states per eV and atom at the Fermi level.", "The resistivity times λ is 11.8 × 10⁻¹⁶ Ω m² along a, 25.1 along b and 28.6 along c, with a harmonic mean of 18.8."]}, "run_times": {"this_property": ["r²SCAN single point with band energies, 8 runs (11 atoms, 240 k-points): from 8 s (bands at 77 k-points) to 21 s (bands at 560 k-points) on 16 vCPUs (AMD EPYC), summing to 2.0 min.", "BoltzTraP2, band interpolation and Boltzmann transport, 4 runs (11 atoms, 6 bands): from 4 s (77 irreducible k-points) to 9 s (1,483 irreducible k-points) on 4 vCPUs (AMD EPYC), summing to 21 s.", "Together these used 34 vCPU-minutes."]}}